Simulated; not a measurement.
{"formula": "NiSiAsP2", "space_group": "Cm", "property": "relaxed structure and formation energy", "method": {"name": "r²SCAN", "program": "dft", "known_error": "On compounds other than oxides and halides in our tests, it missed measured formation enthalpies by 0.06 eV per atom and volumes by 1.6% on average. Its competing phases and elements may have used any of our builds. Put on one zero, their energies agreed within 0.13 meV per atom in nine of ten, but about one magnetic run in fifty ended in another state."}, "notes": ["A learned potential took the relaxation's first steps, and DFT finished it. No distortion of lower symmetry was looked for, except any that an order of spins or orbitals brings, so the crystal may be unstable against one.", "The hull is built from a list of measured and predicted phases of these elements, in the same method. Most of those were relaxed by a learned potential and then loosely by DFT, which in a few left the potential's cell as it was.", "In our tests the cohesive energies of 22 transition metals missed by 0.4 eV per atom on average, and a compound carries its elements' errors in proportion.", "The states at the Fermi level are averaged over about 0.1 eV.", "A label such as P1 counts that element's sites, in the structure's order.", "Our list of phases has no other structure of this formula, so none was compared."], "values": {"formation_energy_eV_per_atom": -0.234, "energy_above_hull_meV_per_atom": 80, "cohesive_energy_eV_per_atom": 4.03, "band_gap_eV": 0.0, "states_at_fermi_level_per_eV_per_atom": 0.3, "unenhanced_sommerfeld_coefficient_mJ_per_K2_per_mol_of_atoms": 0.72, "density_g_per_cm3": 4.56, "volume_Å3_per_atom": 16.29, "magnetic_order": "none", "dimensions_of_bonding": 3, "is_polar": true, "nearest_neighbours_Å": {"Ni–Si": 2.25, "P–P": 2.25, "As–P": 2.36}, "neighbours": {"Ni": "1 Si at 2.25 Å, 3 P (1 at 2.29 and 2 at 2.31 Å) and 2 As at 2.41 Å", "Si": "1 Ni at 2.25 Å, 2 P at 2.32 Å and 1 As at 2.38 Å [SiP₂As, with angles of 97 and 102°]", "As": "1 P at 2.36 Å, 1 Si at 2.38 Å and 2 Ni at 2.41 Å", "P1": "1 P at 2.25 Å, 2 Ni at 2.31 Å and 1 As at 2.36 Å", "P2": "1 P at 2.25 Å, 1 Ni at 2.29 Å and 2 Si at 2.32 Å"}, "shortest_distances_of_other_pairs_Å": {"Ni–Ni": 3.6, "Si–Si": 3.6}, "lowest_mixture_of_other_formulas": [{"formula": "NiP2", "space_group": "Pnnm", "share_of_atoms": 0.45, "formation_energy_eV_per_atom": -0.436, "structure_is_by_analogy": true}, {"formula": "SiAs2", "space_group": "Pbam", "share_of_atoms": 0.3, "formation_energy_eV_per_atom": -0.113, "structure_is_from": "the Materials Project"}, {"formula": "NiSi3P4", "space_group": "I-42m", "share_of_atoms": 0.2, "formation_energy_eV_per_atom": -0.297, "structure_is_from": "the Materials Project"}, {"formula": "NiSi", "space_group": "Pnma", "share_of_atoms": 0.05, "formation_energy_eV_per_atom": -0.475, "structure_is_from": "the Materials Project"}], "energy_above_that_mixture_meV_per_atom": 80}, "structure": {"cell": {"a": 10.028, "b": 3.595, "c": 4.828, "beta": 110.58}, "sites": [["Ni", "2a", 0, 0, 0], ["Si", "2a", 0.2181, 0, 0.3515], ["As", "2a", 0.4381, 0, 0.2663], ["P", "2a", 0.5679, 0, 0.7799], ["P", "2a", 0.7692, 0, 0.6754]], "relaxed_in": "r²SCAN", "before_relaxation": {"source": "a calculated one from the Alexandria database", "space_group": "Cm", "cell": {"a": 10.082, "b": 3.625, "c": 4.844, "beta": 110.58}, "sites": [["Ni", "2a", 0, 0, 0], ["Si", "2a", 0.2177, 0, 0.3546], ["As", "2a", 0.4385, 0, 0.2669], ["P", "2a", 0.5689, 0, 0.7848], ["P", "2a", 0.7694, 0, 0.6778]]}}, "notes_on_the_results": {"notes": ["Through its 3 P, Ni shares corners with 2 Ni (Ni–P–Ni 102°). That count leaves out Si and As.", "The formation energy is relative to ferromagnetic fcc Ni, diamond Si, black As (not its usual form) and black P (measured enthalpies usually start from red P or else from white P, which lies higher).", "The NiP₂ in the mixture lies 20 meV per atom below a measured form, which is in space group C2/c (COD 1526196).", "No lower state came from starting with parallel or opposed spins."]}, "run_times": {"relaxation_and_ground_state": ["The learned potential PET-OMat, first guess at the structure, which DFT may not use (5 atoms): 9 s on 4 vCPUs (AMD EPYC).", "r²SCAN single point, 10 runs (5 atoms): from 10 s (120 k-points, spin-polarised) to 28 s (1,176 k-points) on 4 vCPUs (Intel Xeon), summing to 2.5 min.", "r²SCAN single point, 4 runs (10 atoms, spin-polarised, light settings): from 8 s (200 k-points) to 20 s (216 k-points) on 16 vCPUs, summing to 46 s.", "r²SCAN relaxation, 2 runs (5 atoms): 11 s (512 k-points, 6 steps) and 13 s (1,176 k-points, 5 steps) on 16 vCPUs (AMD EPYC).", "r²SCAN single point with band energies (5 atoms, 600 k-points, bands at 710 k-points): 9 s on 16 vCPUs (AMD EPYC).", "Together these used 31 vCPU-minutes."]}}